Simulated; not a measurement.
{"series": "Ga adatoms on bare faces of compounds and semiconductors", "what_changes": "the substrate", "about": "These values are gathered from the members' own records, and the series may have further members that aren't given here. A pair of members is compared in the methods that have both. The methods disagree on it if two put it in opposite orders, each by more than any stated margin, and it's otherwise too close to tell if one is within that margin. Signs are counted likewise. A percentage is null where the mean size is within the margin. Agreement between methods doesn't show that they're right.", "quantities": [{"quantity": "barrier for hopping, in the easiest direction, in eV", "methods_and_checks": ["Plane-wave PAW in the DFT code. Sites and paths were searched on a learned potential that was corrected to each member's first method, and were converged in every semilocal one, while any hybrid's values are single points. A barrier for hopping is the highest saddle on the lowest route that was found from the adatom's lowest site to a copy of it, less that site's energy. On flat faces, mostly of metals, r²SCAN+rVV10's barriers have a median error of 26% against 87 measurements, which misses our mark of 20%. Only 9 of them weren't on metals."], "members": [{"member": "bare AlN(10-10)", "note": "Its own record lists a doubt.", "r²SCAN+rVV10": 0.203, "rev-vdW-DF2": 0.153, "PBEsol": 0.11, "HSE06": 0.244}, {"member": "bare CoSi₂(111), ending in a Si–Co–Si trilayer", "r²SCAN+rVV10": 0.642}, {"member": "bare GaAs(110)", "note": "Its own record lists a doubt.", "r²SCAN+rVV10": 0.144, "rev-vdW-DF2": 0.131, "PBEsol": 0.234, "HSE06": 0.146}, {"member": "bare GaN(10-10)", "note": "Its own record lists a doubt.", "r²SCAN+rVV10": 0.47, "rev-vdW-DF2": 0.276, "PBEsol": 0.301, "HSE06": 0.486}, {"member": "bare Ge(100), with buckled dimers (p(2×2))", "note": "Its own record lists a doubt.", "r²SCAN+rVV10": 0.28, "rev-vdW-DF2": 0.287, "PBEsol": 0.367, "HSE06": 0.221}, {"member": "bare InAs(110)", "r²SCAN+rVV10": 0.212, "rev-vdW-DF2": 0.204, "PBEsol": 0.375, "HSE06": 0.184}, {"member": "bare InP(110)", "r²SCAN+rVV10": 0.169, "rev-vdW-DF2": 0.164, "PBEsol": 0.332, "HSE06": 0.122}, {"member": "bare MgO(100)", "note": "Its own record lists a doubt.", "r²SCAN+rVV10": 0.117, "rev-vdW-DF2": 0.067, "PBEsol": 0.071, "HSE06": 0.11}, {"member": "bare NiAl(110)", "note": "Its own record lists a doubt.", "r²SCAN+rVV10": 0.144, "rev-vdW-DF2": 0.055, "RPBE": 0.034}, {"member": "bare NiSi(010), in the setting Pnma, whose b is the shortest axis", "note": "Its own record lists a doubt.", "r²SCAN+rVV10": 0.547, "rev-vdW-DF2": 0.502, "RPBE": 0.499}, {"member": "bare RuAl(110)", "note": "Its own record lists a doubt.", "rev-vdW-DF2": 0.51, "RPBE": 0.437}, {"member": "bare Si(100), with buckled dimers (p(2×2))", "note": "Its own record lists a doubt.", "r²SCAN+rVV10": 0.433, "rev-vdW-DF2": 0.375, "PBEsol": 0.426, "HSE06": 0.358}, {"member": "bare TaC(100)", "r²SCAN+rVV10": 0.228, "rev-vdW-DF2": 0.186, "RPBE": 0.18}, {"member": "bare TiC(100)", "r²SCAN+rVV10": 0.378, "rev-vdW-DF2": 0.288, "RPBE": 0.294}, {"member": "bare TiN(100)", "note": "Its own record lists a doubt.", "r²SCAN+rVV10": 0.39, "rev-vdW-DF2": 0.299, "RPBE": 0.272}, {"member": "bare TiN(111), ending in Ti", "note": "Its own record lists a doubt.", "rev-vdW-DF2": 0.21, "r²SCAN+rVV10": 0.188, "RPBE": 0.181}, {"member": "bare WC(0001), ending in W", "r²SCAN+rVV10": 0.167, "rev-vdW-DF2": 0.111, "RPBE": 0.094}, {"member": "bare ZrN(100)", "note": "Its own record lists a doubt.", "r²SCAN+rVV10": 0.894, "rev-vdW-DF2": 0.665, "RPBE": 0.646}, {"member": "bare anatase TiO₂(101)", "note": "Its own record lists a doubt.", "r²SCAN+rVV10": 0.367, "rev-vdW-DF2": 0.274, "PBEsol": 0.4, "HSE06": 0.26}, {"member": "bare cubic TaN(100), distorted", "note": "Its own record lists a doubt.", "rev-vdW-DF2": 0.323, "r²SCAN+rVV10": 0.457, "RPBE": 0.346}, {"member": "bare monoclinic ZrO₂(-111)", "note": "Its own record lists a doubt.", "r²SCAN+rVV10": 0.461, "rev-vdW-DF2": 0.388, "PBEsol": 0.473, "HSE06": 0.366}, {"member": "bare tetragonal W₂N(001), of the β-Mo₂N type", "note": "Its own record lists a doubt.", "rev-vdW-DF2": 0.898, "r²SCAN+rVV10": 1.011, "RPBE": 0.84}, {"member": "bare wurtzite ZnO(10-10)", "note": "Its own record lists a doubt.", "r²SCAN+rVV10": 0.24, "rev-vdW-DF2": 0.217, "PBEsol": 0.267, "HSE06": 0.221}, {"member": "bare α-Al₂O₃(0001)", "note": "Its own record lists a doubt.", "r²SCAN+rVV10": 0.251, "PBEsol": 0.27, "HSE06": 0.206}, {"member": "bare α-quartz SiO₂(0001), closed by siloxane bridges", "note": "Its own record lists a doubt.", "r²SCAN+rVV10": 0.078, "rev-vdW-DF2": 0.063, "PBEsol": 0.07, "HSE06": 0.04}, {"member": "bare β-Mo₂N(001)", "note": "Its own record lists a doubt.", "rev-vdW-DF2": 0.761, "r²SCAN+rVV10": 0.889, "RPBE": 0.663}, {"member": "bare β-Si₃N₄(0001)", "note": "Its own record lists a doubt, and the adatom is only metastable on the surface. A rearranged structure has an adsorption energy of -3.51 eV in r²SCAN+rVV10.", "r²SCAN+rVV10": 0.62, "rev-vdW-DF2": 0.427, "PBEsol": 0.522, "HSE06": 0.814}, {"member": "bare θ-TaN(0001), ending in Ta", "note": "Its own record lists a doubt.", "rev-vdW-DF2": 0.201, "r²SCAN+rVV10": 0.275, "RPBE": 0.189}]}, {"quantity": "adsorption energy, in eV", "methods_and_checks": ["Plane-wave PAW in the DFT code. Sites and paths were searched on a learned potential that was corrected to each member's first method, and were converged in every semilocal one, while any hybrid's values are single points. An adsorption energy is from the clean slab and the free atom, and is negative where the atom binds. Against 26 measured adsorption energies of metal atoms, nearly all on metals, r²SCAN+rVV10's median error is 26% (0.53 eV; always guessing the measured median gives 15%), and it binds too strongly in 21. That misses our mark of 10%."], "members": [{"member": "bare AlN(10-10)", "note": "Its own record lists a doubt.", "r²SCAN+rVV10": -2.382, "rev-vdW-DF2": -2.16, "PBEsol": -2.29, "HSE06+D3(BJ)": -2.386}, {"member": "bare CoSi₂(111), ending in a Si–Co–Si trilayer", "r²SCAN+rVV10": -3.832, "rev-vdW-DF2": -3.25, "RPBE": -2.861}, {"member": "bare GaAs(110)", "note": "Its own record lists a doubt.", "r²SCAN+rVV10": -2.049, "rev-vdW-DF2": -1.931, "PBEsol": -2.188, "HSE06+D3(BJ)": -2.089}, {"member": "bare GaN(10-10)", "note": "Its own record lists a doubt.", "r²SCAN+rVV10": -2.514, "rev-vdW-DF2": -2.325, "PBEsol": -2.394, "HSE06+D3(BJ)": -2.461}, {"member": "bare Ge(100), with buckled dimers (p(2×2))", "note": "Its own record lists a doubt.", "r²SCAN+rVV10": -2.645, "rev-vdW-DF2": -2.476, "PBEsol": -2.768, "HSE06+D3(BJ)": -2.473}, {"member": "bare InAs(110)", "r²SCAN+rVV10": -2.023, "rev-vdW-DF2": -1.948, "PBEsol": -2.247, "HSE06+D3(BJ)": -2.005}, {"member": "bare InP(110)", "r²SCAN+rVV10": -2.081, "rev-vdW-DF2": -1.985, "PBEsol": -2.262, "HSE06+D3(BJ)": -2.04}, {"member": "bare MgO(100)", "note": "Its own record lists a doubt.", "r²SCAN+rVV10": -1.063, "rev-vdW-DF2": -0.851, "PBEsol": -0.98, "HSE06+D3(BJ)": -1.042}, {"member": "bare NiAl(110)", "note": "Its own record lists a doubt.", "r²SCAN+rVV10": -3.042, "rev-vdW-DF2": -2.773, "RPBE": -2.359}, {"member": "bare NiSi(010), in the setting Pnma, whose b is the shortest axis", "note": "Its own record lists a doubt.", "r²SCAN+rVV10": -3.845, "rev-vdW-DF2": -3.456, "RPBE": -3.039}, {"member": "bare RuAl(110)", "note": "Its own record lists a doubt.", "rev-vdW-DF2": -3.695, "r²SCAN+rVV10": -4.006, "RPBE": -3.166}, {"member": "bare Si(100), with buckled dimers (p(2×2))", "note": "Its own record lists a doubt.", "r²SCAN+rVV10": -2.935, "rev-vdW-DF2": -2.731, "PBEsol": -3.111, "HSE06+D3(BJ)": -2.768}, {"member": "bare TaC(100)", "r²SCAN+rVV10": -2.773, "rev-vdW-DF2": -2.55, "RPBE": -2.03}, {"member": "bare TiC(100)", "r²SCAN+rVV10": -2.578, "rev-vdW-DF2": -2.463, "RPBE": -1.965}, {"member": "bare TiN(100)", "note": "Its own record lists a doubt.", "r²SCAN+rVV10": -2.348, "rev-vdW-DF2": -2.123, "RPBE": -1.529}, {"member": "bare TiN(111), ending in Ti", "note": "Its own record lists a doubt.", "rev-vdW-DF2": -3.347, "r²SCAN+rVV10": -3.575, "RPBE": -2.871}, {"member": "bare WC(0001), ending in W", "r²SCAN+rVV10": -3.154, "rev-vdW-DF2": -2.907, "RPBE": -2.453}, {"member": "bare ZrN(100)", "note": "Its own record lists a doubt.", "r²SCAN+rVV10": -3.038, "rev-vdW-DF2": -2.599, "RPBE": -2.077}, {"member": "bare anatase TiO₂(101)", "note": "Its own record lists a doubt.", "r²SCAN+rVV10": -2.657, "rev-vdW-DF2": -2.586, "PBEsol": -2.756, "HSE06+D3(BJ)": -2.313}, {"member": "bare cubic TaN(100), distorted", "note": "Its own record lists a doubt.", "rev-vdW-DF2": -2.555, "r²SCAN+rVV10": -2.829, "RPBE": -1.993}, {"member": "bare monoclinic ZrO₂(-111)", "note": "Its own record lists a doubt.", "r²SCAN+rVV10": -1.828, "rev-vdW-DF2": -1.603, "PBEsol": -1.79, "HSE06+D3(BJ)": -1.703}, {"member": "bare tetragonal W₂N(001), of the β-Mo₂N type", "note": "Its own record lists a doubt.", "rev-vdW-DF2": -3.689, "r²SCAN+rVV10": -4.134, "RPBE": -3.09}, {"member": "bare wurtzite ZnO(10-10)", "note": "Its own record lists a doubt.", "r²SCAN+rVV10": -2.508, "rev-vdW-DF2": -2.588, "PBEsol": -2.701, "HSE06+D3(BJ)": -2.196}, {"member": "bare α-Al₂O₃(0001)", "note": "Its own record lists a doubt.", "r²SCAN+rVV10": -1.819, "rev-vdW-DF2": -1.668, "PBEsol": -1.763, "HSE06+D3(BJ)": -1.706}, {"member": "bare α-quartz SiO₂(0001), closed by siloxane bridges", "note": "Its own record lists a doubt.", "r²SCAN+rVV10": -0.262, "rev-vdW-DF2": -0.255, "PBEsol": -0.164, "HSE06+D3(BJ)": -0.397}, {"member": "bare β-Mo₂N(001)", "note": "Its own record lists a doubt.", "rev-vdW-DF2": -3.425, "r²SCAN+rVV10": -3.758, "RPBE": -2.747}, {"member": "bare β-Si₃N₄(0001)", "note": "Its own record lists a doubt, and the adatom is only metastable on the surface. A rearranged structure has an adsorption energy of -3.51 eV in r²SCAN+rVV10.", "r²SCAN+rVV10": -3.165, "rev-vdW-DF2": -2.946, "PBEsol": -3.093, "HSE06+D3(BJ)": -3.194}, {"member": "bare θ-TaN(0001), ending in Ta", "note": "Its own record lists a doubt.", "rev-vdW-DF2": -3.389, "r²SCAN+rVV10": -3.85, "RPBE": -3.003}], "agreement": {"margin": 0.02, "all methods": {"on_each_member's_sign": {"agree": 28, "disagree": 0}, "on_each_pair's_order": {"agree": 345, "disagree": 21, "too_close_to_tell": 12}}, "rev-vdW-DF2 against r²SCAN+rVV10": {"on_each_member's_sign": {"agree": 28, "disagree": 0}, "on_each_pair's_order": {"agree": 353, "disagree": 10, "too_close_to_tell": 15}, "mean_difference": 0.229, "mean_absolute_difference_as_percent_of_the_mean_size": 8.6, "mean_absolute_difference_in_changes_between_members_as_percent_of_their_mean_size": 16.0}, "PBEsol against r²SCAN+rVV10": {"on_each_member's_sign": {"agree": 14, "disagree": 0}, "on_each_pair's_order": {"agree": 85, "disagree": 1, "too_close_to_tell": 5}, "mean_difference": -0.0411, "mean_absolute_difference_as_percent_of_the_mean_size": 5.7, "mean_absolute_difference_in_changes_between_members_as_percent_of_their_mean_size": 18.1}, "HSE06+D3(BJ) against r²SCAN+rVV10": {"on_each_member's_sign": {"agree": 14, "disagree": 0}, "on_each_pair's_order": {"agree": 83, "disagree": 4, "too_close_to_tell": 4}, "mean_difference": 0.0827, "mean_absolute_difference_as_percent_of_the_mean_size": 5.3, "mean_absolute_difference_in_changes_between_members_as_percent_of_their_mean_size": 18.4}, "RPBE against r²SCAN+rVV10": {"on_each_member's_sign": {"agree": 14, "disagree": 0}, "on_each_pair's_order": {"agree": 83, "disagree": 3, "too_close_to_tell": 5}, "mean_difference": 0.827, "mean_absolute_difference_as_percent_of_the_mean_size": 24.8, "mean_absolute_difference_in_changes_between_members_as_percent_of_their_mean_size": 22.6}}}, {"quantity": "barrier for hopping, in any other direction, in eV", "methods_and_checks": ["Plane-wave PAW in the DFT code. Sites and paths were searched on a learned potential that was corrected to each member's first method, and were converged in every semilocal one, while any hybrid's values are single points. A barrier for hopping is the highest saddle on the lowest route that was found from the adatom's lowest site to a copy of it, less that site's energy. On flat faces, mostly of metals, r²SCAN+rVV10's barriers have a median error of 26% against 87 measurements, which misses our mark of 20%. Only 9 of them weren't on metals."], "members": [{"member": "bare GaAs(110)", "note": "Its own record lists a doubt.", "r²SCAN+rVV10": 0.59, "rev-vdW-DF2": 0.457, "PBEsol": 0.532, "HSE06": 0.573}, {"member": "bare GaN(10-10)", "note": "Its own record lists a doubt.", "r²SCAN+rVV10": 1.1, "rev-vdW-DF2": 0.998, "PBEsol": 0.989, "HSE06": 1.132}, {"member": "bare Ge(100), with buckled dimers (p(2×2))", "note": "Its own record lists a doubt.", "r²SCAN+rVV10": 0.398, "PBEsol": 0.369, "HSE06": 0.367}, {"member": "bare InAs(110)", "r²SCAN+rVV10": 0.468, "rev-vdW-DF2": 0.479, "PBEsol": 0.636, "HSE06": 0.43}, {"member": "bare InP(110)", "r²SCAN+rVV10": 0.424, "rev-vdW-DF2": 0.42, "PBEsol": 0.564, "HSE06": 0.324}, {"member": "bare NiAl(110)", "note": "Its own record lists a doubt.", "r²SCAN+rVV10": 0.508, "rev-vdW-DF2": 0.417, "RPBE": 0.361}, {"member": "bare NiSi(010), in the setting Pnma, whose b is the shortest axis", "note": "Its own record lists a doubt.", "r²SCAN+rVV10": 1.041, "rev-vdW-DF2": 0.78, "RPBE": 0.817}, {"member": "bare RuAl(110)", "note": "Its own record lists a doubt.", "rev-vdW-DF2": 0.828, "r²SCAN+rVV10": 0.91, "RPBE": 0.747}, {"member": "bare Si(100), with buckled dimers (p(2×2))", "note": "Its own record lists a doubt.", "r²SCAN+rVV10": 0.507, "rev-vdW-DF2": 0.43, "PBEsol": 0.431, "HSE06": 0.444}, {"member": "bare cubic TaN(100), distorted", "note": "Its own record lists a doubt.", "rev-vdW-DF2": 0.396, "r²SCAN+rVV10": 0.562, "RPBE": 0.415}, {"member": "bare monoclinic ZrO₂(-111)", "note": "Its own record lists a doubt.", "r²SCAN+rVV10": 0.602, "rev-vdW-DF2": 0.476, "PBEsol": 0.598, "HSE06": 0.443}, {"member": "bare wurtzite ZnO(10-10)", "note": "Its own record lists a doubt.", "r²SCAN+rVV10": 1.485, "rev-vdW-DF2": 1.4, "PBEsol": 1.343, "HSE06": 1.644}]}]}